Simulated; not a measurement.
{"series": "Al adatoms on Si(100), with different endings", "what_changes": "the surface's ending", "about": "These values are gathered from the members' own records, and the series may have further members that aren't given here. A pair of members is compared in the methods that have both. The methods disagree on it if two put it in opposite orders, each by more than any stated margin, and it's otherwise too close to tell if one is within that margin. Signs are counted likewise. A percentage is null where the mean size is within the margin. Agreement between methods doesn't show that they're right.", "quantities": [{"quantity": "barrier for hopping, in the easiest direction, in eV", "methods_and_checks": ["Plane-wave PAW in the DFT code. Sites and paths were searched on a learned potential that was corrected to each member's first method, and were converged in every semilocal one, while any hybrid's values are single points. A barrier for hopping is the highest saddle on the lowest route that was found from the adatom's lowest site to a copy of it, less that site's energy. On flat faces, mostly of metals, r²SCAN+rVV10's barriers have a median error of 26% against 87 measurements, which misses our mark of 20%. Only 9 of them weren't on metals."], "members": [{"member": "Si(100)-(2×1), with one Cl on each dimer atom", "note": "Its own record lists a doubt, and the adatom is only metastable on the surface. A rearranged structure has an adsorption energy of -2.50 eV in r²SCAN+rVV10.", "r²SCAN+rVV10": 0.37, "rev-vdW-DF2": 0.332, "PBEsol": 0.638, "HSE06": 0.274}, {"member": "Si(100)-(2×1), with one H on each dimer atom", "note": "Its own record lists a doubt, and the adatom is only metastable on the surface. The search's lowest site opens no bond of the surface's caps. A separate start, with the atom inside one of the surface's bonds to H, ended with one Si–H bond open, 0.15 eV lower in r²SCAN+rVV10. So any barriers are those of a metastable adatom (though in PBEsol the search's site stays the lower), and the barrier to that reaction wasn't calculated. Any adsorption energy in this series is that of the opened structure in r²SCAN+rVV10 and rev-vdW-DF2, and otherwise the site's.", "r²SCAN+rVV10": 0.087, "rev-vdW-DF2": 0.089, "PBEsol": 0.099, "HSE06": 0.101}, {"member": "Si(100)-(2×1), with one OH and one H on each dimer, and every OH on the same side of the row", "note": "Its own record lists a doubt, and the adatom is only metastable on the surface. The search's lowest site opens no bond of the surface's caps. A separate start, with the atom inside one of the surface's bonds to H, ended with one O–H bond open, 1.62 eV lower in r²SCAN+rVV10. So any barriers are those of a metastable adatom, and the barrier to that reaction wasn't calculated. Any adsorption energy in this series is that of the opened structure.", "r²SCAN+rVV10": 0.622, "rev-vdW-DF2": 0.56, "PBEsol": 0.412, "HSE06": 0.576}], "agreement": {"margin": 0.02, "all methods": {"on_each_member's_sign": {"agree": 3, "disagree": 0}, "on_each_pair's_order": {"agree": 2, "disagree": 1}}, "rev-vdW-DF2 against r²SCAN+rVV10": {"on_each_member's_sign": {"agree": 3, "disagree": 0}, "on_each_pair's_order": {"agree": 3, "disagree": 0}, "mean_difference": -0.0327, "mean_absolute_difference_as_percent_of_the_mean_size": 9.5, "mean_absolute_difference_in_changes_between_members_as_percent_of_their_mean_size": 12.0}, "PBEsol against r²SCAN+rVV10": {"on_each_member's_sign": {"agree": 3, "disagree": 0}, "on_each_pair's_order": {"agree": 2, "disagree": 1}, "mean_difference": 0.0233, "mean_absolute_difference_as_percent_of_the_mean_size": 45.4, "mean_absolute_difference_in_changes_between_members_as_percent_of_their_mean_size": 89.3}, "HSE06 against r²SCAN+rVV10": {"on_each_member's_sign": {"agree": 3, "disagree": 0}, "on_each_pair's_order": {"agree": 3, "disagree": 0}, "mean_difference": -0.0427, "mean_absolute_difference_as_percent_of_the_mean_size": 14.5, "mean_absolute_difference_in_changes_between_members_as_percent_of_their_mean_size": 20.6}}}, {"quantity": "adsorption energy, in eV", "methods_and_checks": ["Plane-wave PAW in the DFT code. Sites and paths were searched on a learned potential that was corrected to each member's first method, and were converged in every semilocal one, while any hybrid's values are single points. An adsorption energy is from the clean slab and the free atom, and is negative where the atom binds. Against 26 measured adsorption energies of metal atoms, nearly all on metals, r²SCAN+rVV10's median error is 26% (0.53 eV; always guessing the measured median gives 15%), and it binds too strongly in 21. That misses our mark of 10%."], "members": [{"member": "Si(100)-(2×1), with one Cl on each dimer atom", "note": "Its own record lists a doubt, and the adatom is only metastable on the surface. A rearranged structure has an adsorption energy of -2.50 eV in r²SCAN+rVV10.", "r²SCAN+rVV10": -1.709, "rev-vdW-DF2": -1.82, "PBEsol": -2.362, "HSE06+D3(BJ)": -1.888}, {"member": "Si(100)-(2×1), with one H on each dimer atom", "note": "Its own record lists a doubt, and the adatom is only metastable on the surface. The search's lowest site opens no bond of the surface's caps. A separate start, with the atom inside one of the surface's bonds to H, ended with one Si–H bond open, 0.15 eV lower in r²SCAN+rVV10. So any barriers are those of a metastable adatom (though in PBEsol the search's site stays the lower), and the barrier to that reaction wasn't calculated. Any adsorption energy in this series is that of the opened structure in r²SCAN+rVV10 and rev-vdW-DF2, and otherwise the site's.", "r²SCAN+rVV10": -1.393, "rev-vdW-DF2": -1.274, "PBEsol": -1.775}, {"member": "Si(100)-(2×1), with one OH and one H on each dimer, and every OH on the same side of the row", "note": "Its own record lists a doubt, and the adatom is only metastable on the surface. The search's lowest site opens no bond of the surface's caps. A separate start, with the atom inside one of the surface's bonds to H, ended with one O–H bond open, 1.62 eV lower in r²SCAN+rVV10. So any barriers are those of a metastable adatom, and the barrier to that reaction wasn't calculated. Any adsorption energy in this series is that of the opened structure.", "r²SCAN+rVV10": -3.409, "rev-vdW-DF2": -3.119, "PBEsol": -3.434}], "agreement": {"margin": 0.02, "all methods": {"on_each_member's_sign": {"agree": 3, "disagree": 0}, "on_each_pair's_order": {"agree": 3, "disagree": 0}}, "rev-vdW-DF2 against r²SCAN+rVV10": {"on_each_member's_sign": {"agree": 3, "disagree": 0}, "on_each_pair's_order": {"agree": 3, "disagree": 0}, "mean_difference": 0.0993, "mean_absolute_difference_as_percent_of_the_mean_size": 8.0, "mean_absolute_difference_in_changes_between_members_as_percent_of_their_mean_size": 19.9}, "PBEsol against r²SCAN+rVV10": {"on_each_member's_sign": {"agree": 3, "disagree": 0}, "on_each_pair's_order": {"agree": 3, "disagree": 0}, "mean_difference": -0.353, "mean_absolute_difference_as_percent_of_the_mean_size": 16.3, "mean_absolute_difference_in_changes_between_members_as_percent_of_their_mean_size": 31.2}}}, {"quantity": "barrier for hopping, in any other direction, in eV", "methods_and_checks": ["Plane-wave PAW in the DFT code. Sites and paths were searched on a learned potential that was corrected to each member's first method, and were converged in every semilocal one, while any hybrid's values are single points. A barrier for hopping is the highest saddle on the lowest route that was found from the adatom's lowest site to a copy of it, less that site's energy. On flat faces, mostly of metals, r²SCAN+rVV10's barriers have a median error of 26% against 87 measurements, which misses our mark of 20%. Only 9 of them weren't on metals."], "members": [{"member": "Si(100)-(2×1), with one H on each dimer atom", "note": "Its own record lists a doubt, and the adatom is only metastable on the surface. The search's lowest site opens no bond of the surface's caps. A separate start, with the atom inside one of the surface's bonds to H, ended with one Si–H bond open, 0.15 eV lower in r²SCAN+rVV10. So any barriers are those of a metastable adatom (though in PBEsol the search's site stays the lower), and the barrier to that reaction wasn't calculated. Any adsorption energy in this series is that of the opened structure in r²SCAN+rVV10 and rev-vdW-DF2, and otherwise the site's.", "r²SCAN+rVV10": 0.333, "rev-vdW-DF2": 0.296, "PBEsol": 0.524, "HSE06": 0.238}, {"member": "Si(100)-(2×1), with one OH and one H on each dimer, and every OH on the same side of the row", "note": "Its own record lists a doubt, and the adatom is only metastable on the surface. The search's lowest site opens no bond of the surface's caps. A separate start, with the atom inside one of the surface's bonds to H, ended with one O–H bond open, 1.62 eV lower in r²SCAN+rVV10. So any barriers are those of a metastable adatom, and the barrier to that reaction wasn't calculated. Any adsorption energy in this series is that of the opened structure.", "r²SCAN+rVV10": 0.784, "rev-vdW-DF2": 0.799, "PBEsol": 0.826, "HSE06": 0.67}], "agreement": {"margin": 0.02, "all methods": {"on_each_member's_sign": {"agree": 2, "disagree": 0}, "on_each_pair's_order": {"agree": 1, "disagree": 0}}, "rev-vdW-DF2 against r²SCAN+rVV10": {"on_each_member's_sign": {"agree": 2, "disagree": 0}, "on_each_pair's_order": {"agree": 1, "disagree": 0}, "mean_difference": -0.011, "mean_absolute_difference_as_percent_of_the_mean_size": 4.7, "mean_absolute_difference_in_changes_between_members_as_percent_of_their_mean_size": 11.5}, "PBEsol against r²SCAN+rVV10": {"on_each_member's_sign": {"agree": 2, "disagree": 0}, "on_each_pair's_order": {"agree": 1, "disagree": 0}, "mean_difference": 0.116, "mean_absolute_difference_as_percent_of_the_mean_size": 20.9, "mean_absolute_difference_in_changes_between_members_as_percent_of_their_mean_size": 33.0}, "HSE06 against r²SCAN+rVV10": {"on_each_member's_sign": {"agree": 2, "disagree": 0}, "on_each_pair's_order": {"agree": 1, "disagree": 0}, "mean_difference": -0.105, "mean_absolute_difference_as_percent_of_the_mean_size": 18.7, "mean_absolute_difference_in_changes_between_members_as_percent_of_their_mean_size": 4.2}}}]}